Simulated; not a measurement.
{"formula": "HfO2", "space_group": "Pca2_1", "property": "a dopant's or impurity's charge states, levels and formation energy", "of": {"defect": "interstitial C"}, "series": ["Guests between the atoms in HfO2 (Pca2_1)", "C between the atoms in different crystals"], "results": {"r²SCAN": {"method": {"name": "r²SCAN supercell at one k-point, searched from several starting structures in PBEsol, with more supplied afterwards, corrected for its size, and set against HSE06's band edges, with the energies of the states that are stable or nearly so from a larger supercell of 192 atoms", "program": "VASP 6.6.1 for the supercells and the alignment of the band edges, and our DFT code for the host's permittivities, gap in HSE06 and competing phases, with our own scripts for the search, the relaxations and the size correction", "known_error": "As it's run here, against 10 measured levels of interstitials (all in Si or Ge), this method was 0.08 eV off on average, or 7% of the gap (18% at worst), where guessing mid-gap is 27% off. Any that it didn't find in the gap (2) count as at its edge. That passed our mark. The tests of the method as it's run here weren't blind: the calculation, and our rules for which values count, were refined after results on those cases had been seen, though nothing was fitted to them. Formation energies were checked only for 8 interstitial 3d metals in Si, and were 0.43 eV (16%) from measured ones on average, and mostly too low.", "formation_energies": "They are VASP's, all lowered by 0.09 eV, which is our DFT code's difference from it on single points at a charge of +2, each with its own elements. That is because VASP's PAW files here are lighter. At a charge of −4 the shifted energy still lies about 0.25 eV below our DFT code's."}, "values": {"host_band_gap_in_HSE06_eV": 6.08, "stable_charges": [4, 2, 1, 0, -1, -2, -4], "further_charges_may_be_stable": true, "transition_levels": [{"charges": "+4/+2", "above_valence_band_eV": 2.44, "below_conduction_band_eV": 3.65}, {"charges": "+2/+1", "above_valence_band_eV": 3.08, "below_conduction_band_eV": 3.01}, {"charges": "+1/0", "above_valence_band_eV": 3.23, "below_conduction_band_eV": 2.86}, {"charges": "0/-1", "above_valence_band_eV": 3.55, "below_conduction_band_eV": 2.53}, {"charges": "-1/-2", "above_valence_band_eV": 3.81, "below_conduction_band_eV": 2.27}, {"charges": "-2/-4", "above_valence_band_eV": 3.99, "below_conduction_band_eV": 2.1}], "formation_energy_with_fermi_level_at_valence_band_top_eV": {"+4": -5.06, "+3": -2.41, "+2": -0.19, "+1": 2.89, "0": 6.11, "-1": 9.66, "-2": 13.47, "-3": 18.09, "-4": 21.44}, "formation_energy_with_fermi_level_in_mid_gap_eV": 5.9, "growth_for_these_energies": {"favours_the_defect": "most", "chemical_potentials_from_elements_at_0_K_eV": {"C": 0.0}, "in_equilibrium_with": ["elemental C"]}, "unpaired_electrons": {"+4": 0, "+2": 0, "+1": 1, "0": 0, "-1": 1, "-2": 0, "-4": 0}}, "bader_charges": {"method": "Bader's partition of r²SCAN's density in our DFT code, on VASP's structures and spins, in units of e. They are usually much smaller than formal charges.", "by_the_cell's_charge": {"+4": {"nearest_neighbours": [{"element": "O", "count": 3, "mean_charge": -1.3, "in_the_perfect_crystal": -1.37}]}, "+2": {"guest": 1.12, "nearest_neighbours": [{"element": "O", "count": 2, "mean_charge": -1.31, "in_the_perfect_crystal": -1.36}]}, "+1": {"guest": 0.57, "nearest_neighbours": [{"element": "O", "count": 2, "mean_charge": -1.28, "in_the_perfect_crystal": -1.36}]}, "0": {"guest": 0.05, "nearest_neighbours": [{"element": "O", "count": 1, "mean_charge": -1.29, "in_the_perfect_crystal": -1.36}]}, "−1": {"guest": -0.48, "nearest_neighbours": [{"element": "O", "count": 1, "mean_charge": -1.26, "in_the_perfect_crystal": -1.36}]}, "−2": {"guest": -0.97, "nearest_neighbours": [{"element": "O", "count": 1, "mean_charge": -1.22, "in_the_perfect_crystal": -1.36}]}, "−4": {"guest": -1.96, "nearest_neighbours": [{"element": "Hf", "count": 4, "mean_charge": 2.57, "in_the_perfect_crystal": 2.74}]}}}, "second_code": {"method": "Our DFT code repeated the stable states in r²SCAN as single points on VASP's structures and spins, with its own PAW files and its own energies of the elements. It then searched each for a lower electronic state, with the spin free and the atoms held. The structures, the band edges, any change in a larger supercell and any hydrogen-like estimate are taken from the first calculation, so those aren't checked.", "levels_above_valence_band": {"(+4/+2)": {"VASP_eV": 2.44, "dft_eV": 2.52, "difference_as_percent_of_the_gap": 1.3}, "(+2/+1)": {"VASP_eV": 3.08, "dft_eV": 3.14, "difference_as_percent_of_the_gap": 1.1}, "(+1/0)": {"VASP_eV": 3.23, "dft_eV": 3.3, "difference_as_percent_of_the_gap": 1.2}, "(0/−1)": {"VASP_eV": 3.55, "dft_eV": 3.53, "difference_as_percent_of_the_gap": -0.3}, "(−1/−2)": {"VASP_eV": 3.81, "dft_eV": 3.84, "difference_as_percent_of_the_gap": 0.6}, "(−2/−4)": {"VASP_eV": 3.99, "dft_eV": 4.03, "difference_as_percent_of_the_gap": 0.8}}, "formation_energy_from_the_elements_in_mid_gap": {"VASP_eV": 5.99, "dft_eV": 5.9, "difference_as_percent": -1.5}, "search_by_charge": {"+4": "It found no state more than 0.05 eV lower.", "+2": "It found no state more than 0.05 eV lower.", "+1": "It found no state more than 0.05 eV lower.", "0": "It found no state more than 0.05 eV lower.", "−1": "It found no state more than 0.05 eV lower.", "−2": "It found no state more than 0.05 eV lower.", "−4": "It found no state more than 0.05 eV lower."}}, "g0w0": {"method": "Our DFT code ran G₀W₀ from r²SCAN, without spin–orbit coupling, on the host's own cell, with a k-mesh of 3×3×3, and on the defect's closed shells, with the supercell's 96 sites and one k-point. A closed shell's quasiparticle gives the level with the atoms held, and our own code corrects that for the cell's size, taking its charge as a point. VASP's energy of the relaxation that follows is added where an electron leaves, and subtracted where one arrives. A level that takes several electrons at once is the mean of its steps. These levels weren't converged in the cell's size or checked against measurements, and a d or f level can depend strongly on the functional from which G₀W₀ starts.", "host's_gap_eV": 6.45, "levels": {"(+4/+2)": {"r²SCAN's_level_as_percent_of_HSE06's_gap": 40, "G₀W₀'s_level_above_its_valence_band_eV": 2.51, "as_percent_of_its_gap": 39, "steps": [{"from_charge": 4, "to_charge": 3, "G₀W₀'s_level_with_the_atoms_held_eV": 4.84, "r²SCAN's_relaxation_energy_eV": 1.68, "change_in_a_larger_supercell_eV": -0.13}, {"from_charge": 2, "to_charge": 3, "G₀W₀'s_level_with_the_atoms_held_eV": -0.03, "r²SCAN's_relaxation_energy_eV": 2.14, "change_in_a_larger_supercell_eV": -0.12}]}, "(+2/+1)": {"r²SCAN's_level_as_percent_of_HSE06's_gap": 51, "G₀W₀'s_level_above_its_valence_band_eV": 3.38, "as_percent_of_its_gap": 52, "steps": [{"from_charge": 2, "to_charge": 1, "G₀W₀'s_level_with_the_atoms_held_eV": 4.93, "r²SCAN's_relaxation_energy_eV": 1.52, "change_in_a_larger_supercell_eV": -0.04}]}, "(+1/0)": {"r²SCAN's_level_as_percent_of_HSE06's_gap": 53, "G₀W₀'s_level_above_its_valence_band_eV": 3.39, "as_percent_of_its_gap": 53, "steps": [{"from_charge": 0, "to_charge": 1, "G₀W₀'s_level_with_the_atoms_held_eV": 1.93, "r²SCAN's_relaxation_energy_eV": 1.49, "change_in_a_larger_supercell_eV": -0.03}]}, "(0/−1)": {"r²SCAN's_level_as_percent_of_HSE06's_gap": 58, "G₀W₀'s_level_above_its_valence_band_eV": 3.86, "as_percent_of_its_gap": 60, "steps": [{"from_charge": 0, "to_charge": -1, "G₀W₀'s_level_with_the_atoms_held_eV": 5.53, "r²SCAN's_relaxation_energy_eV": 1.7, "change_in_a_larger_supercell_eV": 0.03}]}, "(−1/−2)": {"r²SCAN's_level_as_percent_of_HSE06's_gap": 63, "G₀W₀'s_level_above_its_valence_band_eV": 3.96, "as_percent_of_its_gap": 61, "steps": [{"from_charge": -2, "to_charge": -1, "G₀W₀'s_level_with_the_atoms_held_eV": 2.67, "r²SCAN's_relaxation_energy_eV": 1.35, "change_in_a_larger_supercell_eV": -0.06}]}}}}, "HSE06": {"method": {"name": "HSE06 supercell at one k-point, with the atoms relaxed from where r²SCAN left them after a search in PBEsol, and from the structures that were supplied afterwards, and corrected for its size, with r²SCAN's changes of energy in a larger supercell of 192 atoms", "program": "Our DFT code, after the semilocal runs in VASP 6.6.1, with our own scripts for the search, the relaxations and the size correction", "known_error": "As it's run here, against 9 measured levels of interstitials (all in Si or Ge), this method was 0.13 eV off on average, or 12% of the gap (28% at worst), where guessing mid-gap is 26% off. Any that it didn't find in the gap (2) count as at its edge. That missed our pass mark, since it lacked over a fifth of the levels. It gave no value for 1 more. The tests of the method as it's run here weren't blind: the calculation, and our rules for which values count, were refined after results on those cases had been seen, though nothing was fitted to them."}, "values": {"host_band_gap_eV": 6.09, "stable_charges": [4, 2, 1, 0, -1, -2, -4], "further_charges_may_be_stable": true, "transition_levels": [{"charges": "+4/+2", "above_valence_band_eV": 2.64, "below_conduction_band_eV": 3.45}, {"charges": "+2/+1", "above_valence_band_eV": 3.31, "below_conduction_band_eV": 2.79}, {"charges": "+1/0", "above_valence_band_eV": 3.42, "below_conduction_band_eV": 2.67}, {"charges": "0/-1", "above_valence_band_eV": 3.69, "below_conduction_band_eV": 2.4}, {"charges": "-1/-2", "above_valence_band_eV": 3.85, "below_conduction_band_eV": 2.24}, {"charges": "-2/-4", "above_valence_band_eV": 4.18, "below_conduction_band_eV": 1.92}]}}, "DD-RSH-CAM": {"method": {"name": "DD-RSH-CAM supercell at one k-point, with the atoms relaxed from where r²SCAN left them after a search in PBEsol, and from the structures that were supplied afterwards, and corrected for its size, with r²SCAN's changes of energy in a larger supercell of 192 atoms", "program": "Our DFT code, after the semilocal runs in VASP 6.6.1, with our own scripts for the search, the relaxations and the size correction", "known_error": "As it's run here, against 9 measured levels of interstitials (all in Si or Ge), this method was 0.23 eV off on average, or 20% of the gap (54% at worst), and mostly too high, where guessing mid-gap is 26% off. Any that it didn't find in the gap (2) count as at its edge. That missed our pass mark, since it lacked over a fifth of the levels. It gave no value for 1 more. The tests of the method as it's run here weren't blind: the calculation, and our rules for which values count, were refined after results on those cases had been seen, though nothing was fitted to them."}, "values": {"host_band_gap_eV": 7.12, "stable_charges": [4, 2, 1, 0, -1, -2, -4], "further_charges_may_be_stable": true, "transition_levels": [{"charges": "+4/+2", "above_valence_band_eV": 3.4, "below_conduction_band_eV": 3.72}, {"charges": "+2/+1", "above_valence_band_eV": 4.04, "below_conduction_band_eV": 3.08}, {"charges": "+1/0", "above_valence_band_eV": 4.12, "below_conduction_band_eV": 3.0}, {"charges": "0/-1", "above_valence_band_eV": 4.44, "below_conduction_band_eV": 2.69}, {"charges": "-1/-2", "above_valence_band_eV": 4.56, "below_conduction_band_eV": 2.57}, {"charges": "-2/-4", "above_valence_band_eV": 4.83, "below_conduction_band_eV": 2.29}]}}}, "formation_energy_from_the_elements_in_mid_gap": {"about": "The guest comes from its element at 0 K, and any atom that it replaces returns to its own, so no compound limits their chemical potentials. The Fermi level is in the middle of HSE06's gap, and each method has its own lowest charge there. The elements have r²SCAN's structures and magnetic orders in each method, but for weak moments and moves worth under 0.05 eV, and any change that r²SCAN found in a larger supercell is added in each. Unless it's noted otherwise, the r²SCAN and rev-vdW-DF2 values are VASP's, shifted by our DFT code's difference from it on single points in r²SCAN. The HSE06 value comes from the same code and supercells as its levels, with no dispersion forces. The rev-vdW-DF2 value comes from single points in VASP on r²SCAN's structures and spins, at each charge within 0.5 eV of the lowest in r²SCAN. HSE06's and rev-vdW-DF2's formation energies haven't been checked against measurements.", "r²SCAN": {"program": "VASP, shifted towards our DFT code", "charge": 2, "energy_eV": 5.9}, "HSE06": {"program": "our DFT code", "charge": 2, "energy_eV": 5.7, "by_charge_with_fermi_level_at_valence_band_top_eV": {"+4": -5.67, "+2": -0.4, "+1": 2.91, "0": 6.33, "−1": 10.02, "−2": 13.87, "−4": 22.23}}, "rev-vdW-DF2": {"program": "VASP, shifted towards our DFT code", "charge": 2, "energy_eV": 5.77}, "agreement": {"on_the_sign": "they agree", "spread_eV": 0.2, "spread_as_percent_of_the_mean_size": 3}}, "explaining_quantities": {"about": "These are for the first supercell, and the charges that came out stable, except those whose energy is only an estimate. Each functional relaxes from the last one's structure, and stops once it's predicted to gain under 8 meV more (16 in r²SCAN, after its first step), so distances may be a few hundredths of an Å off its own minimum, or still the last one's. One k-point can split bonds that should be equal, by as much as 6% for a soft centre in a narrow gap, and so a splitting of that size doesn't show a real distortion. A guest's move off its site may be false too. Orbitals are Kohn–Sham ones at the supercell's one k-point, which misses the band edges, and count from that functional's own valence-band top with no correction for the cell's charge, so they aren't transition levels. The nearest atoms needn't all be bonded.", "host_band_edges_on_r²SCAN's_structure_with_the_mean_potentials_aligned": {"r²SCAN": {"valence_band_top_eV": 0.0, "conduction_band_bottom_eV": 4.9}, "HSE06": {"valence_band_top_eV": -0.73, "conduction_band_bottom_eV": 5.36}}, "host_static_permittivity_in_r²SCAN_principal_values": [19.2, 22.0, 23.7], "r²SCAN": {"moments_and_shares": "within VASP's atomic spheres", "by_charge": {"+4": {"nearest_atoms_Å": {"O": [1.29, 1.29, 1.29], "Hf": [2.48]}, "largest_move_of_a_host_atom_Å": 0.51, "the_cell's_moment_μB": 0, "highest_filled_orbital": {"eV": -0.17, "percent_on_the_guest": 0}, "lowest_empty_orbital": {"eV": 3.66, "percent_on_the_guest": 41}}, "+2": {"no_atom_moved_in_this_functional": true, "nearest_atoms_Å": {"O": [1.3, 1.36, 2.1], "Hf": [2.13]}, "largest_move_of_a_host_atom_Å": 0.71, "the_cell's_moment_μB": 0, "highest_filled_orbital": {"eV": 0.29, "percent_on_the_guest": 18}, "lowest_empty_orbital": {"eV": 3.61, "percent_on_the_guest": 34}}, "+1": {"no_atom_moved_in_this_functional": true, "nearest_atoms_Å": {"O": [1.35, 1.44], "Hf": [2.14, 2.25]}, "largest_move_of_a_host_atom_Å": 0.86, "the_cell's_moment_μB": 1, "moment_on_the_guest_μB": 0.32, "highest_filled_orbital": {"eV": 1.86, "percent_on_the_guest": 32}, "lowest_empty_orbital": {"eV": 3.57, "percent_on_the_guest": 27}}, "0": {"nearest_atoms_Å": {"O": [1.32, 2.15], "Hf": [2.09, 2.15]}, "largest_move_of_a_host_atom_Å": 0.74, "the_cell's_moment_μB": 0, "highest_filled_orbital": {"eV": 1.82, "percent_on_the_guest": 32}, "lowest_empty_orbital": {"eV": 3.96, "percent_on_the_guest": 36}}, "-1": {"nearest_atoms_Å": {"O": [1.39], "Hf": [2.16, 2.21, 2.34]}, "largest_move_of_a_host_atom_Å": 0.4, "the_cell's_moment_μB": 1, "moment_on_the_guest_μB": 0.37, "highest_filled_orbital": {"eV": 2.17, "percent_on_the_guest": 40}, "lowest_empty_orbital": {"eV": 3.99, "percent_on_the_guest": 28}}, "-2": {"no_atom_moved_in_this_functional": true, "nearest_atoms_Å": {"O": [1.47], "Hf": [2.12, 2.21, 2.21]}, "largest_move_of_a_host_atom_Å": 0.92, "the_cell's_moment_μB": 0, "highest_filled_orbital": {"eV": 2.17, "percent_on_the_guest": 29}, "lowest_empty_orbital": {"eV": 4.99, "percent_on_the_guest": 0}}, "-4": {"nearest_atoms_Å": {"Hf": [2.08, 2.13, 2.14, 2.17]}, "largest_move_of_a_host_atom_Å": 3.41, "the_cell's_moment_μB": 0, "highest_filled_orbital": {"eV": 1.57, "percent_on_the_guest": 33}, "lowest_empty_orbital": {"eV": 5.01, "percent_on_the_guest": 0}}}}, "HSE06": {"moments_and_shares": "Hirshfeld's and Voronoi's, in our DFT code", "by_charge": {"+4": {"nearest_atoms_Å": {"O": [1.27, 1.27, 1.27], "Hf": [2.49]}, "largest_move_of_a_host_atom_Å": 0.53, "the_cell's_moment_μB": 0, "highest_filled_orbital": {"eV": -0.17, "percent_on_the_guest": 0}, "lowest_empty_orbital": {"eV": 5.07, "percent_on_the_guest": 36}}, "+2": {"nearest_atoms_Å": {"O": [1.27, 1.34, 2.13], "Hf": [2.14]}, "largest_move_of_a_host_atom_Å": 0.68, "the_cell's_moment_μB": 0, "highest_filled_orbital": {"eV": 0.47, "percent_on_the_guest": 27}, "lowest_empty_orbital": {"eV": 4.98, "percent_on_the_guest": 36}}, "+1": {"nearest_atoms_Å": {"O": [1.34, 1.44], "Hf": [2.15, 2.23]}, "largest_move_of_a_host_atom_Å": 0.87, "the_cell's_moment_μB": 1, "moment_on_the_guest_μB": 0.42, "highest_filled_orbital": {"eV": 2.1, "percent_on_the_guest": 42}, "lowest_empty_orbital": {"eV": 4.6, "percent_on_the_guest": 38}}, "0": {"nearest_atoms_Å": {"O": [1.3, 2.22], "Hf": [2.1, 2.15]}, "largest_move_of_a_host_atom_Å": 0.73, "the_cell's_moment_μB": 0, "highest_filled_orbital": {"eV": 2.1, "percent_on_the_guest": 45}, "lowest_empty_orbital": {"eV": 5.14, "percent_on_the_guest": 44}}, "-1": {"nearest_atoms_Å": {"O": [1.38], "Hf": [2.15, 2.21, 2.35]}, "largest_move_of_a_host_atom_Å": 0.41, "the_cell's_moment_μB": 1, "moment_on_the_guest_μB": 0.5, "highest_filled_orbital": {"eV": 2.49, "percent_on_the_guest": 51}, "lowest_empty_orbital": {"eV": 5.09, "percent_on_the_guest": 41}}, "-2": {"nearest_atoms_Å": {"O": [1.46], "Hf": [2.11, 2.2, 2.22]}, "largest_move_of_a_host_atom_Å": 0.92, "the_cell's_moment_μB": 0, "highest_filled_orbital": {"eV": 2.35, "percent_on_the_guest": 45}, "lowest_empty_orbital": {"eV": 6.17, "percent_on_the_guest": 1}}, "-4": {"nearest_atoms_Å": {"Hf": [2.08, 2.13, 2.13, 2.17]}, "largest_move_of_a_host_atom_Å": 3.41, "the_cell's_moment_μB": 0, "highest_filled_orbital": {"eV": 1.89, "percent_on_the_guest": 51}, "lowest_empty_orbital": {"eV": 6.18, "percent_on_the_guest": 2}}}}, "DD-RSH-CAM": {"moments_and_shares": "Hirshfeld's and Voronoi's, in our DFT code", "by_charge": {"+4": {"nearest_atoms_Å": {"O": [1.26, 1.26, 1.26], "Hf": [2.48]}, "largest_move_of_a_host_atom_Å": 0.55, "the_cell's_moment_μB": 0, "highest_filled_orbital": {"eV": -0.18, "percent_on_the_guest": 0}, "lowest_empty_orbital": {"eV": 6.27, "percent_on_the_guest": 33}}, "+2": {"nearest_atoms_Å": {"O": [1.26, 1.32, 2.16], "Hf": [2.14]}, "largest_move_of_a_host_atom_Å": 0.67, "the_cell's_moment_μB": 0, "highest_filled_orbital": {"eV": 0.52, "percent_on_the_guest": 28}, "lowest_empty_orbital": {"eV": 6.04, "percent_on_the_guest": 35}}, "+1": {"nearest_atoms_Å": {"O": [1.34, 1.42], "Hf": [2.15, 2.24]}, "largest_move_of_a_host_atom_Å": 0.87, "the_cell's_moment_μB": 1, "moment_on_the_guest_μB": 0.42, "highest_filled_orbital": {"eV": 2.4, "percent_on_the_guest": 43}, "lowest_empty_orbital": {"eV": 5.74, "percent_on_the_guest": 36}}, "0": {"nearest_atoms_Å": {"O": [1.27, 2.29], "Hf": [2.11, 2.15]}, "largest_move_of_a_host_atom_Å": 0.71, "the_cell's_moment_μB": 0, "highest_filled_orbital": {"eV": 2.38, "percent_on_the_guest": 46}, "lowest_empty_orbital": {"eV": 6.14, "percent_on_the_guest": 44}}, "-1": {"nearest_atoms_Å": {"O": [1.38], "Hf": [2.15, 2.22, 2.37]}, "largest_move_of_a_host_atom_Å": 0.4, "the_cell's_moment_μB": 1, "moment_on_the_guest_μB": 0.52, "highest_filled_orbital": {"eV": 2.72, "percent_on_the_guest": 52}, "lowest_empty_orbital": {"eV": 6.2, "percent_on_the_guest": 40}}, "-2": {"nearest_atoms_Å": {"O": [1.45], "Hf": [2.12, 2.21, 2.22]}, "largest_move_of_a_host_atom_Å": 0.92, "the_cell's_moment_μB": 0, "highest_filled_orbital": {"eV": 2.71, "percent_on_the_guest": 46}, "lowest_empty_orbital": {"eV": 7.2, "percent_on_the_guest": 1}}, "-4": {"nearest_atoms_Å": {"Hf": [2.09, 2.14, 2.14, 2.17]}, "largest_move_of_a_host_atom_Å": 3.42, "the_cell's_moment_μB": 0, "highest_filled_orbital": {"eV": 2.17, "percent_on_the_guest": 53}, "lowest_empty_orbital": {"eV": 7.2, "percent_on_the_guest": 2}}}}}, "structure": {"host": {"relaxed_in": "r²SCAN", "relaxed_by": "our DFT code", "cell": {"a": 5.246, "b": 5.03, "c": 5.059}, "sites": [["Hf", "4a", 0.0325, 0.2329, 0], ["O", "4a", 0.1329, 0.4299, 0.3604], ["O", "4a", 0.2322, 0.9611, 0.75]], "starting_structure": "a calculated one from the Materials Project"}, "defect_in_r²SCAN": {"supercell_vectors_Å": [[10.492, 0.0, 0.0], [5.246, -10.06, 0.0], [5.246, 0.0, -10.118]], "the_16_nearest_atoms_from_the_guest_by_charge_Å": {"+4": [["O", -0.95, -0.83, 0.25], ["O", 1.23, -0.37, 0.09], ["O", -0.29, 1.21, -0.36], ["Hf", 1.24, 0.79, -2.0], ["O", 0.17, -0.94, -2.36], ["Hf", -2.22, 0.85, 1.06], ["Hf", 0.81, -2.3, 1.03], ["O", -0.58, 1.73, 2.07], ["O", 0.19, -1.02, 2.62], ["O", 2.26, 1.94, -0.48], ["Hf", -1.61, -2.03, -1.78], ["O", -0.34, -3.27, -0.4], ["O", -0.47, 1.73, -2.89], ["O", -2.43, -0.28, -2.37], ["Hf", 0.78, 3.18, 1.0], ["O", 2.08, 2.02, 2.11]], "+2": [["O", 0.86, 0.1, 0.97], ["O", -1.17, 0.63, 0.29], ["O", -0.9, -1.88, -0.3], ["Hf", 0.48, -0.94, -1.85], ["Hf", 0.2, 2.16, 1.25], ["O", -0.42, 0.82, -2.34], ["O", 1.73, -2.06, -0.32], ["Hf", -2.54, -0.99, 1.05], ["O", -1.03, -1.79, 2.25], ["O", 2.23, 0.13, -2.24], ["O", -0.33, 1.0, 2.99], ["Hf", 2.89, -0.92, 1.06], ["O", 1.74, 2.75, -0.19], ["Hf", -2.14, 1.88, -1.61], ["O", -0.93, 3.15, -0.23], ["Hf", 0.19, -3.19, 0.99]], "+1": [["O", 0.75, -0.15, 1.11], ["O", -1.34, 0.41, 0.33], ["Hf", 0.33, -1.13, -1.79], ["Hf", 0.1, 1.9, 1.2], ["O", -1.03, -2.12, -0.36], ["O", -0.58, 0.58, -2.4], ["O", 1.62, -2.27, -0.31], ["Hf", -2.63, -1.19, 1.0], ["O", 1.66, 2.59, -0.21], ["O", 2.1, -0.08, -2.26], ["O", -1.03, 2.95, -0.26], ["Hf", 2.76, -1.11, 1.06], ["O", -0.43, 0.81, 3.05], ["O", -1.15, -2.02, 2.22], ["Hf", -2.23, 1.66, -1.61], ["Hf", 0.07, -3.38, 0.96]], "0": [["O", 0.45, -0.35, 1.19], ["Hf", -0.36, 1.59, 1.32], ["O", -2.07, 0.35, 0.46], ["Hf", -0.09, -1.41, -1.62], ["O", -1.02, 0.28, -2.29], ["O", -1.39, -2.3, -0.18], ["O", 1.69, -0.32, -2.11], ["O", 1.28, 2.44, -0.06], ["O", 1.23, -2.53, -0.13], ["Hf", 2.36, -1.37, 1.24], ["O", 3.06, 0.37, 0.47], ["O", -1.44, 2.81, -0.09], ["Hf", 2.58, 1.37, -1.36], ["Hf", -2.61, 1.37, -1.35], ["O", -0.87, 0.5, 3.16], ["Hf", -2.99, -1.32, 1.15]], "-1": [["O", -0.32, -0.56, -1.23], ["Hf", 0.59, -2.07, 0.0], ["Hf", -2.11, 0.67, -0.08], ["Hf", 0.15, 0.55, 2.27], ["O", -1.71, -0.29, 1.85], ["O", 1.05, -1.26, 2.0], ["O", 1.78, 1.64, 1.09], ["O", 1.57, 1.55, -1.49], ["O", -0.99, 2.19, 1.15], ["O", -1.05, 1.95, -1.48], ["O", 2.34, -1.13, -0.83], ["Hf", 0.49, 2.87, -0.17], ["Hf", 0.2, 0.67, -2.86], ["Hf", 3.13, 0.61, -0.16], ["O", -2.93, -1.06, -0.81], ["O", -0.88, -3.03, 1.14]], "-2": [["O", -0.45, -0.48, 1.31], ["Hf", -0.75, -1.25, -1.55], ["Hf", 1.59, 1.18, -0.97], ["Hf", -1.07, 1.5, 1.23], ["Hf", 1.5, -1.25, 1.24], ["O", 0.9, -0.18, -2.33], ["O", 2.48, 0.48, 0.77], ["O", 0.44, -2.62, -0.11], ["O", 0.5, 2.66, -0.03], ["O", -1.74, 0.42, -2.2], ["O", -2.84, 0.53, 0.49], ["O", -2.14, -2.13, -0.15], ["O", 1.14, -0.29, 3.23], ["O", 0.35, 2.44, 2.48], ["O", 0.24, 2.48, -2.55], ["O", -2.14, 2.87, -0.09]], "-4": [["Hf", -1.45, -1.08, -1.03], ["Hf", -1.09, 1.34, 1.25], ["Hf", 1.48, -0.83, 1.31], ["Hf", 1.17, 1.43, -1.14], ["O", 0.57, 2.53, 0.6], ["O", 0.08, 0.08, 2.66], ["O", 2.67, 0.54, 0.06], ["O", 0.38, 0.46, -2.7], ["O", -2.75, 0.41, 0.06], ["O", -2.07, -1.83, 0.92], ["O", 0.8, -2.74, 0.94], ["O", -0.58, 2.56, -1.97], ["O", -0.28, -2.0, -2.58], ["O", -0.97, -3.11, -0.71], ["O", 2.1, -1.94, -1.85], ["O", -2.41, 0.41, -2.46]]}}}, "notes": {"on all the methods": ["Charges from +4 to −4 were calculated, in a supercell of 96 atoms whose images lie 10.5 Å apart. There, at one mean-value k-point, away from Γ, VASP relaxed 144 defect structures with PBEsol, and then, with r²SCAN, the best at each charge that the defect held. A relaxation stops, often at its first step in the second functional, once it is predicted to gain under 4 meV more in the first or 8 meV in the second (16 after its first step), and that gain is counted. One that runs out of steps may have up to 50 meV left. The size correction (after Kumagai and Oba) uses a static permittivity of 19 to 24 by axis. Of the structures in PBEsol, 84 began from random places, at charges of +4, +3, +2, +1, 0, −1 and −2. Where PBEsol left other forms near the best there, the lowest few were relaxed in r²SCAN too. Last, twelve in PBEsol began from the best structure of a nearby charge. That stage, with its finds carried to nearby charges, lowered the first supercell's own state by 0.09 eV at +3 and 0.12 eV at −1. Since the first supercell's size can decide between close structures, three more of them, at a charge of +4, were relaxed in r²SCAN in a larger one too. No clearly lower state came of that. After all that, two more structures were supplied, since other runs of ours suggested a lower state or a further stable charge. At −4 there was one that we had relaxed from the same defect's structure in a like crystal. At −3 there was one that we had relaxed from the structure that was supplied at the next charge. Each was relaxed in r²SCAN in the first supercell and, if it was sound there, in the larger one, which decides. At −3 and −4 it gave the only state that the defect holds by itself in r²SCAN. This study's search in PBEsol hadn't reached −3 and −4.", "But for what was supplied, only its likeliest places and some random ones were calculated, so a lower one may have been missed.", "A guest that takes a host atom's site, and leaves that atom between the others, can count as this defect too, but the search often misses such forms. The values aren't compared with those of the two as separate defects, which may cost less.", "At a charge of −4 it has in effect taken one O's site in the first supercell, so the atom without a site is the host's.", "Only the nearest neighbours are listed, so longer bonds may be left out.", "Every value leaves out spin–orbit coupling, which in r²SCAN narrows the host's gap by 0.05 eV (1%).", "The host was relaxed with its symmetry kept. On a coarser k-mesh that both codes took, VASP's gap with the supercell's PAW files differs from our DFT code's in HSE06 by −0.092 eV (−1.5%), and in DD-RSH-CAM by −0.169 eV (−2.4%). The conduction-band bottom is set by our DFT code's gap, so depths below it from VASP's cells would change by as much against VASP's own.", "DD-RSH-CAM's share of exact exchange comes from the electronic permittivity in r²SCAN, and wasn't made self-consistent. Fitted to the screening in the random-phase approximation on r²SCAN's bands, its inverse range is 1.53 Å⁻¹.", "The search can still miss a lower structure. In 91 settled defects of a random sample, twelve further random starting structures at each charge that they held lowered the least energy at some Fermi level by over 0.1 eV in 11, in r²SCAN's first supercell. The median of those falls was 0.4 eV (17% of the gap), and the largest 1.9 eV. Counting unstable charges too, 27 of 424 states fell by over 0.1 eV. This record's values include no such further random structures.", "At a charge of +3 and −1, the stage with random starts replaced the search's earlier state, for a gain of under 0.5 eV. That earlier state didn't go on to any larger supercell or hybrid, where it could be the lower. ", "To scale any error here, 0.1 eV is 1.6% of this crystal's gap in HSE06. The tests and other runs of ours that the methods' notes cite mostly used earlier builds of the programs."], "on r²SCAN": ["Aligned by the mean electrostatic potential, HSE06's valence-band top lies 0.73 eV below r²SCAN's, and its conduction-band bottom 0.46 eV above r²SCAN's, whose gap is 4.90 eV with the supercell's settings. Unless it is said below, a deep level stays put while those edges move, so its depth changes by that edge's shift.", "With r²SCAN, VASP also relaxed the states that are stable or nearly so in a larger supercell, of 192 atoms whose images lie 14.3 Å apart, and corrected them likewise. That changed their energies by +0.25 eV at +4, +0.13 eV at +3, 0.00 eV at +2, −0.04 eV at +1, −0.06 eV at 0, −0.03 eV at −1, −0.09 eV at −2, −0.17 eV at −3 and −0.17 eV at −4. The results include those changes, while the structures and the relaxation that follows a capture are the first cell's. Any other charge takes the change of the nearest one that was repeated. Counting from the valence-band top, the first cell alone gave (+4/+2) at 2.56 eV; (+2/+1) at 3.12 eV; (+1/0) at 3.25 eV; (0/−1) at 3.52 eV; (−1/−2) at 3.87 eV; (−2/−4) at 4.03 eV. A still larger cell might move (+4/+2) by up to as much again, either way.", "The level (+4/+2) takes more than one electron at once (negative U), and there the charge +3 lies 0.22 eV higher. The level (−2/−4) takes more than one electron at once (negative U), and there the charge −3 lies 0.64 eV higher.", "At a charge of +2, it has 2 O at 1.30 to 1.36 Å, and one O atom has moved 0.7 Å off its site. At a charge of +1, with one unpaired electron and 65% of the atoms' spin on one C and one Hf, it has 2 O at 1.35 to 1.44 Å, and one O atom has moved 0.9 Å off its site. At a charge of +4, it has 3 O at 1.29 Å. At a charge of 0, it has 1 O at 1.32 Å, and one O atom has moved 0.7 Å away from it. At a charge of −1, with one unpaired electron and 52% of the atoms' spin on one C, it has 1 O at 1.39 Å.", "Of that relaxation, 0.32 eV is the correction for the cell's size, mostly for the ions' polarisation beyond it. The motion and its forces are only those within the cell. By the forces that set off that motion, the phonons' mean energy is 79 meV, and so the Huang–Rhys factor is 19. That makes the band 0.81 eV wide at half its height in the cold, and 0.84 eV at 300 K. The two states' parabolas cross 0.42 eV up, which is the classical barrier to capture without light. Any error in HSE06's gap passes into these energies. Stiff modes rule the phonons' mean energy, so the Huang–Rhys factor is a lower bound. The hole is taken from its band's edge, though by this method it first traps itself in this crystal, by 0.57 eV, which would lower the zero-phonon line by as much. In our tests of an earlier version of this method in GaN, emission peaks were 0.15 to 0.9 eV too low, or 4 to 26% of its gap.", "The study stops at a charge of −4, though the defect may have room for more electrons. So a level may be missing, and the formation energy too high where the Fermi level is high.", "With the Fermi level less than 1.27 eV above the valence-band top, or less than 0.72 eV below the conduction-band bottom, its energy is below zero, so it would form until it had pushed the Fermi level back.", "The size correction reaches 1.7 eV in the first supercell, so the energy at a charge of +4 is less sure. The charge +1 is stable by only 0.08 eV, which is within this method's error, so it may not be stable at all. Its structure at a charge of −2 and −4 isn't described here, and may differ by bonds that are broken or made. HSE06 often makes so wide a gap too narrow, by a few tenths of an eV or, in the widest, by over 2 eV, so levels may lie further from one edge or both than is given, and one just inside the true gap may be missed. The edges' error also passes into the formation energies of charged states, and of those with a shallow or localised carrier.", "The chemical potentials rest on energies at 0 K in r²SCAN, by our DFT code, of the elements, the host and any competing phases, each relaxed within its symmetry and searched for lower magnetic states in small cells. Those phases were picked from lists of known and predicted crystals by earlier calculations and learned potentials' estimates, so one may have been missed. Unmeasured cells that seem to be only the host with a little of the guest weren't counted."], "on HSE06": ["Our DFT code then relaxed the perfect cell and nine of the defect's structures in HSE06, on the same lattice. The perfect cell's atoms moved by up to 0.01 Å, which gained 0.01 eV, and the defect's structures were given the same moves beforehand. The valence-band top and the gap of 6.09 eV are HSE06's by our DFT code for the crystal's own cell, whose atoms were relaxed likewise, but on a k-mesh and with its symmetry kept. That widened the gap by 0.01 eV.", "At each structure's end our DFT code searched for a lower electronic state, with the net spin free. The atoms were held in that search, so it can miss a state that is lower only once they have moved. For the states that count it found none more than 0.03 eV lower.", "Last, this hybrid relaxed the defect straight from each supplied structure. At −3 and −4 that gave the state that counts, whose gain on relaxing is from there.", "With r²SCAN, VASP also relaxed the states that are stable or nearly so in a larger supercell, of 192 atoms whose images lie 14.3 Å apart, and corrected them likewise. That changed their energies by +0.25 eV at +4, +0.13 eV at +3, 0.00 eV at +2, −0.04 eV at +1, −0.06 eV at 0, −0.03 eV at −1, −0.09 eV at −2, −0.17 eV at −3 and −0.17 eV at −4. HSE06 wasn't run in that cell, and its energies at those charges are given the same changes. A still larger cell might move a level by up to as much again, either way. Any other charge takes the change of the nearest one that was repeated.", "As the Fermi level rises through the gap, the defect's charge goes from +4 to +2, then +1, then 0, then −1, then −2, then −4. (+4/+2) lies 2.64 eV above the valence-band top and 3.45 eV below the conduction-band bottom. It takes more than one electron at once (negative U), and there the charge +3 lies 0.27 eV higher. (+2/+1) lies 3.31 eV above the valence-band top and 2.79 eV below the conduction-band bottom. (+1/0) lies 3.42 eV above the valence-band top and 2.67 eV below the conduction-band bottom. (0/−1) lies 3.69 eV above the valence-band top and 2.40 eV below the conduction-band bottom. (−1/−2) lies 3.85 eV above the valence-band top and 2.24 eV below the conduction-band bottom. (−2/−4) lies 4.18 eV above the valence-band top and 1.92 eV below the conduction-band bottom. It takes more than one electron at once (negative U), and there the charge −3 lies 0.78 eV higher.", "At a charge of +2, it has 2 O at 1.27 to 1.34 Å. At a charge of +1, with one unpaired electron and 42% of the atoms' spin on one C, it has 2 O at 1.34 to 1.44 Å, and one O atom has moved 0.9 Å off its site. At a charge of +4, it has 3 O at 1.27 Å. At a charge of 0, it has 1 O at 1.30 Å, and one O atom has moved 0.7 Å away from it. At a charge of −1, with one unpaired electron and 50% of the atoms' spin on one C, it has 1 O at 1.38 Å.", "The defect's own relaxation in HSE06 gained 0.05 eV at +4, 0.03 eV at +3, 0.04 eV at +2, 0.01 eV at +1, 0.05 eV at 0, 0.02 eV at −1, 0.01 eV at −2, 0.03 eV at −3 and 0.01 eV at −4.", "The following capture's numbers are only for information, and aren't settled, since one of its two states isn't counted as stable. At a charge of +4 the defect can capture an electron from the conduction-band bottom, which frees 3.18 eV. Of that relaxation, 0.35 eV is the correction for the cell's size, mostly for the ions' polarisation beyond it. The motion and its forces are only those within the cell. By the forces that set off that motion, the phonons' mean energy is 74 meV, and so the Huang–Rhys factor is 24. That makes the band 0.86 eV wide at half its height in the cold, and 0.91 eV at 300 K. The two states' parabolas cross 0.27 eV up, which is the classical barrier to capture without light. Any error in HSE06's gap passes into these energies. This capture is at the level (+4/+3), 2.91 eV above the valence-band top and 3.18 eV below the conduction-band bottom. That isn't among the levels above, since the state at a charge of +3 misses being stable by 0.27 eV where it comes nearest. In that state, with one unpaired electron and 46% of the atoms' spin on one C, it has 3 O at 1.36 Å.", "The study stops at a charge of −4, though the defect may have room for more electrons. So a level may be missing where the Fermi level is high.", "The charges +1 and −1 are stable by 0.08 eV at most, which is within this method's error, so they may not all be stable. HSE06 often makes so wide a gap too narrow, by a few tenths of an eV or, in the widest, by over 2 eV, so levels may lie further from one edge or both than is given, and one just inside the true gap may be missed."], "on DD-RSH-CAM": ["Our DFT code then relaxed the perfect cell and nine of the defect's structures in DD-RSH-CAM, on the same lattice. The perfect cell's atoms moved by up to 0.01 Å, which gained 0.03 eV, and the defect's structures were given the same moves beforehand. The valence-band top and the gap of 7.12 eV are DD-RSH-CAM's by our DFT code for the crystal's own cell, whose atoms were relaxed likewise, but on a k-mesh and with its symmetry kept. That widened the gap by 0.03 eV. DD-RSH-CAM's share of exact exchange falls from 100% at short range to 21% at long range, which is the inverse of the crystal's electronic permittivity, and is half way between at 0.3 Å. Where a band edge is made of d levels whose shell isn't full, DD-RSH-CAM's gap can be far too wide: by 1 to 3 eV in the monoxides from MnO to NiO (Liu et al., 2020, J. Phys.: Condens. Matter 32, 015502). In our tests it is 0.7 eV too wide in TiO₂, whose shell is empty, and in LiCoO₂, whose cobalt has no moment, it is 6.5 eV where HSE06 gives 4.2.", "At each structure's end our DFT code searched for a lower electronic state, with the net spin free. The atoms were held in that search, so it can miss a state that is lower only once they have moved. For the states that count it found none more than 0.03 eV lower.", "Last, this hybrid relaxed the defect straight from each supplied structure. At −3 and −4 that gave the state that counts, whose gain on relaxing is from there.", "With r²SCAN, VASP also relaxed the states that are stable or nearly so in a larger supercell, of 192 atoms whose images lie 14.3 Å apart, and corrected them likewise. That changed their energies by +0.25 eV at +4, +0.13 eV at +3, 0.00 eV at +2, −0.04 eV at +1, −0.06 eV at 0, −0.03 eV at −1, −0.09 eV at −2, −0.17 eV at −3 and −0.17 eV at −4. DD-RSH-CAM wasn't run in that cell, and its energies at those charges are given the same changes. A still larger cell might move a level by up to as much again, either way. Any other charge takes the change of the nearest one that was repeated.", "As the Fermi level rises through the gap, the defect's charge goes from +4 to +2, then +1, then 0, then −1, then −2, then −4. (+4/+2) lies 3.40 eV above the valence-band top and 3.72 eV below the conduction-band bottom. It takes more than one electron at once (negative U), and there the charge −3 lies 0.76 eV higher.", "That puts (+4/+2) 3.65 eV, (+2/+1) 3.01 eV, (+1/0) 2.86 eV, (0/−1) 2.53 eV, (−1/−2) 2.27 eV and (−2/−4) 2.10 eV below HSE06's conduction-band bottom.", "At a charge of +2, it has 2 O at 1.26 to 1.32 Å. At a charge of +1, with one unpaired electron and 42% of the atoms' spin on one C, it has 2 O at 1.34 to 1.42 Å, and one O atom has moved 0.9 Å off its site. At a charge of +4, it has 3 O at 1.26 Å. At a charge of 0, it has 1 O at 1.27 Å, and one O atom has moved 0.7 Å away from it. At a charge of −1, with one unpaired electron and 52% of the atoms' spin on one C, it has 1 O at 1.38 Å.", "The defect's own relaxation in DD-RSH-CAM gained 0.10 eV at +4, 0.06 eV at +3, 0.08 eV at +2, 0.02 eV at +1, 0.06 eV at 0, 0.02 eV at −1, 0.02 eV at −2, 0.02 eV at −3 and 0.02 eV at −4.", "The following capture's numbers are only for information, and aren't settled, since one of its two states isn't counted as stable. At a charge of +3 the defect can capture a hole from the valence-band top, which frees 3.65 eV. Of that relaxation, 0.31 eV is the correction for the cell's size, mostly for the ions' polarisation beyond it. The motion and its forces are only those within the cell. By the forces that set off that motion, the phonons' mean energy is 94 meV, and so the Huang–Rhys factor is 25. That makes the band 1.10 eV wide at half its height in the cold, and 1.13 eV at 300 K. The two states' parabolas cross 0.20 eV up, which is the classical barrier to capture without light. Any error in DD-RSH-CAM's gap passes into these energies. This capture is at the level (+4/+3), 3.65 eV above the valence-band top and 3.47 eV below the conduction-band bottom. That isn't among the levels above, since the state at a charge of +3 misses being stable by 0.25 eV where it comes nearest. In that state, with one unpaired electron and 47% of the atoms' spin on one C, it has 3 O at 1.35 Å.", "The study stops at a charge of −4, though the defect may have room for more electrons. So a level may be missing where the Fermi level is high.", "The charges +1 and −1 are stable by 0.06 eV at most, which is within this method's error, so they may not all be stable."]}, "run_times": ["HSE06 single point, with a search for lower states, in our DFT code, 2 runs (96 to 97 atoms): 19 to 22 s each on one H200.", "HSE06 relaxation, with a search for lower states, in our DFT code, 8 runs (96 to 97 atoms): 15 to 31 s each on one H200.", "HSE06 band edges of the host in our DFT code (12 atoms): 23 s on 16 vCPUs (AMD EPYC).", "HSE06 relaxation of the host's own cell in our DFT code (12 atoms): 108 s on 8 vCPUs (Intel Xeon).", "HSE06 band edges of the host in our DFT code (12 atoms): 85 s on 8 vCPUs (Intel Xeon).", "DD-RSH-CAM single point, with a search for lower states, in our DFT code, 2 runs (96 to 97 atoms): 16 to 39 s each on one H200.", "DD-RSH-CAM relaxation, with a search for lower states, in our DFT code, 8 runs (96 to 97 atoms): 25 to 47 s each on one H200.", "DD-RSH-CAM band edges of the host in our DFT code (12 atoms): 36 s on 16 vCPUs (AMD EPYC).", "DD-RSH-CAM relaxation of the host's own cell in our DFT code (12 atoms): 129 s on 8 vCPUs (AMD EPYC).", "DD-RSH-CAM band edges of the host in our DFT code (12 atoms): 186 s on 8 vCPUs (Intel Xeon).", "HSE06 relaxation, with a search for lower states, in our DFT code, 2 runs (97 atoms): 25 to 38 s each on one H100.", "HSE06 relaxation, with a search for lower states, in our DFT code (97 atoms): 2,671 s on 8 vCPUs (Intel Xeon).", "DD-RSH-CAM relaxation, with a search for lower states, in our DFT code, 2 runs (97 atoms): 39 to 60 s each on one H100.", "DD-RSH-CAM relaxation, with a search for lower states, in our DFT code (97 atoms): 2,090 s on 8 vCPUs (Intel Xeon).", "HSE06 single point of a reference in our DFT code (4 atoms): 24 s on 8 vCPUs (AMD EPYC).", "r²SCAN single point, with a search for lower states, in our DFT code, 8 runs (96 to 97 atoms): 78 to 159 s each on 8 vCPUs (AMD EPYC).", "r²SCAN single point of a reference in our DFT code (4 atoms): 4 s on 8 vCPUs (AMD EPYC).", "G₀W₀ of the host in our DFT code (12 atoms): 14 s on 16 vCPUs (AMD EPYC).", "G₀W₀ of a doped supercell in our DFT code, 4 runs (97 atoms): 120 to 139 s each on 16 vCPUs (AMD EPYC)."]}